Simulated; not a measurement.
{"formula": "Na2MnU2(C2O4)6·4H2O", "space_group": "P-1", "property": "magnetic ordering temperature, exchange couplings and magnons", "method": {"name": "r²SCAN+U (U = 1.7 eV on Mn and 1 eV on uranium) fit to collinear orders' energies, with a classical Monte Carlo", "program": "The DFT code and UppASD 6.0.2", "known_error": "On oxides and fluorides with a U it was mostly too low, and came within a quarter of the measured ordering temperature for 7 of 9 in our first test but only 1 of 11 in a second, where it gave 0.1 to 2 times the measured one, and it was far too high for a ferromagnetic iodide."}, "notes": ["These values belong to the calculated collinear order, which may well not be the real one, and another order would have others.", "The couplings are from the energies of collinear orders, with the relaxed crystal held. 14 runs were made, in cells of up to 106 atoms. The k-meshes have 8 to 18 points.", "The Curie–Weiss temperature is much rougher than an ordering temperature, and can have the wrong sign where couplings compete.", "With a U the couplings and magnons may still be too strong. Classical spins order too low, which can hide that in the temperature.", "The remaining notes are on the crystal's structure and ground state.", "The ground state's moments on uranium are the spins alone, without the orbital moments that spin–orbit coupling brings. The real moments on uranium, and their order, may be quite different, or they may vanish.", "In our tests on oxides, the gap in r²SCAN with a U missed measured ones by 0.5 eV on average, and was about as often too wide as too narrow.", "r²SCAN+U can choose the wrong magnetic order, or give one to a crystal that really has none."], "caution": "Some of these results are doubtful; see the notes after them.", "values": {"curie_temperature_K": null}, "structure": {"cell": {"a": 6.466, "b": 7.861, "c": 12.796, "alpha": 75.73, "beta": 85.05, "gamma": 68.97}, "sites": [["Na", "2i", 0.2492, 0.8357, 0.2874], ["Mn", "1a", 0, 0, 0], ["U", "2i", 0.265, 0.3375, 0.3033], ["H", "2i", 0.1701, 0.2038, 0.8168], ["H", "2i", 0.2517, -0.0062, 0.8066], ["H", "2i", 0.3357, 0.0509, 0.1007], ["H", "2i", 0.4328, 0.8481, 0.0772], ["C", "2i", 0.0267, 0.5901, 0.4787], ["C", "2i", 0.1895, 0.7516, 0.7256], ["C", "2i", 0.202, 0.5845, 0.057], ["C", "2i", 0.2814, 0.5457, 0.72], ["C", "2i", 0.3081, 0.3822, 0.0418], ["C", "2i", 0.4729, 0.9317, 0.4744], ["O", "2i", 0.0167, 0.171, 0.2723], ["O", "2i", 0.0412, 0.2873, 0.4682], ["O", "2i", 0.1368, 0.5987, 0.3928], ["O", "2i", 0.1395, 0.7175, 0.9773], ["O", "2i", 0.1432, 0.466, 0.7253], ["O", "2i", 0.1947, 0.0761, 0.8567], ["O", "2i", 0.1871, 0.5971, 0.1544], ["O", "2i", 0.299, 0.9405, 0.0999], ["O", "2i", 0.3329, 0.2582, 0.131], ["O", "2i", 0.3299, 0.827, 0.7283], ["O", "2i", 0.36, 0.3528, 0.9517], ["O", "2i", 0.3855, -0.001, 0.3819], ["O", "2i", 0.4822, 0.2329, 0.4728], ["O", "2i", 0.4872, 0.4745, 0.7109]], "relaxed_in": "r²SCAN+U (U = 1.7 eV on Mn and 1 eV on uranium)", "starting_structure": "a measured one from the Crystallography Open Database"}, "ground_state": {"method": "r²SCAN+U", "program": "dft", "energy_above_hull_meV_per_atom": 46, "magnetic_order": "ferromagnetic", "kind_of_order_is_decided_in_this_method": false}, "notes_on_the_results": {"notes": ["Because of the f moments of U, none of the figures below is given as a value.", "They are fitted to E = −Σ J e·e over pairs of unit vectors, so a positive J favours parallel spins. There are 7 couplings, out to 6.5 Å, which take in those of longer bonds. The fit misses the energies by 0.00 meV per spin, where those energies span 0.49 meV per spin. The spins are Mn 5.0 and U 2.0 μB, by the orders' net moments. Spin–orbit coupling is left out, and the functional describes the f moments of U badly, so what follows may be far from the truth. One of the orders lies 0.15 meV per spin below the calculated order.", "The chief couplings in meV, each with the first atom's number of such neighbours: Mn–U +0.24 (2 at 5.47 Å), +0.01 (2 at 5.88 Å), +0.01 (2 at 6.13 Å); U–U −0.08 (1 at 6.38 Å), −0.05 (1 at 6.38 Å), −0.04 (2 at 6.47 Å); Mn–Mn −0.03 (2 at 6.47 Å).", "All of one atom's couplings add up to: Mn +0.45, U +0.05 meV.", "Cooled in UppASD, the model ends in another collinear order, 0.15 meV per spin below this order. That gain is 62.2% of the cooled state's energy. In that state the U–U pairs at 6.38 Å that are parallel in this order have a mean cosine of −1.00, and the U–U pairs at 6.47 Å that are parallel in this order have a mean cosine of −1.00.", "In a classical Monte Carlo (UppASD) the cooled state orders at 0.85 K, against 1.9 K in mean field. That state isn't the collinear order that was calculated. The Curie–Weiss temperature is +0.82 K for these classical spins.", "With the same couplings, quantum spins that all had one S would have mean-field and Curie–Weiss temperatures (S + 1)/S times as large as these classical ones. But the model's moments differ in size, and if the real spins do too, no such factor holds.", "The remaining notes are on the crystal's structure and ground state.", "The magnetic order is undecided, since the lowest states are too close to rank with confidence."]}, "run_times": {"this_property": ["r²SCAN+U single point, 14 runs (spin-polarised): from 65 s (53 atoms, 18 k-points) to 3.9 min (106 atoms, 12 k-points) on 16 vCPUs (AMD EPYC), summing to 34 min.", "UppASD, classical Heisenberg Monte Carlo temperature scan with the model's ground state (3 spins and 11 couplings per cell, supercells of some thousands of spins): 31 s on 16 vCPUs (AMD EPYC).", "Together these used 9.3 vCPU-hours."]}}